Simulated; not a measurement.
{"formula": "C15H14BrNO4", "space_group": "P1", "property": "refractive index and optical absorption", "method": {"name": "r²SCAN+rVV10 by independent particles, moved to HSE06's gap, without excitons, local fields, phonons or spin–orbit coupling", "program": "dft", "known_error": "In our tests on three crystals of molecules or rare-gas atoms the refractive index was 6 to 9% too high, partly because their relaxed cells are denser than the measured ones."}, "notes": ["Local fields, which are strong in a molecule or a molecular ion, would lower the index most along its bonds, and can halve the birefringence, though they hardly changed a carbonate's.", "The onsets rest on HSE06's gap, which is too narrow in such crystals, and leave out excitons, which lower a real edge and so take back much of that error, or reverse it. In our two tests, that gap lay 0.3 and 0.4 eV above the measured edge of absorption.", "Coordinates of k are in the reciprocal axes of the conventional cell.", "The remaining notes are on the crystal's structure and ground state.", "In a crystal of molecules, the gap in r²SCAN+rVV10 was typically 35 to 45% narrower than by G₀W₀ in our tests."], "values": {"refractive_index_at_long_wavelengths": 1.71, "electronic_permittivity": 2.92, "refractive_index_at_589_nm": 1.74, "refractive_index_at_589_nm_by_polarisation": {"at 53° from c": 1.62, "at 28° from b": 1.77, "at 23° from a": 1.81}, "birefringence_at_long_wavelengths": 0.18, "birefringence_at_589_nm": 0.197, "abbe_number": 39, "onset_of_direct_absorption_at_1_per_μm_eV": 5.62, "onset_above_band_gap_eV": 0.01, "onset_of_direct_absorption_at_10_per_μm_eV": 5.79, "direct_absorption_at_589_nm_per_μm": 0, "efficiency_of_an_ideal_solar_cell_0.5_μm_thick_by_direct_absorption_percent": 0.0}, "structure": {"cell": {"a": 6.172, "b": 7.47, "c": 8.001, "alpha": 93.6, "beta": 107.5, "gamma": 108.41}, "sites": [["C", "1a", 0, 0, 0], ["C", "1a", 0.0008, 0.1768, 0.9111], ["C", "1a", 0.1517, 0.1911, 0.3044], ["C", "1a", 0.179, 0.358, 0.0458], ["C", "1a", 0.2537, 0.0032, 0.0079], ["C", "1a", 0.2595, 0.0571, 0.8303], ["C", "1a", 0.3211, 0.3024, 0.2128], ["C", "1a", 0.445, 0.1706, 0.1574], ["C", "1a", 0.4919, 0.6335, 0.6378], ["C", "1a", 0.5608, 0.7748, 0.5392], ["C", "1a", 0.6091, 0.5017, 0.6713], ["C", "1a", 0.7494, 0.7825, 0.4772], ["C", "1a", 0.7999, 0.5128, 0.6089], ["C", "1a", 0.8125, 0.8805, 0.2168], ["C", "1a", 0.8722, 0.6545, 0.5122], ["H", "1a", 0.059, 0.2775, 0.3486], ["H", "1a", 0.2527, 0.1466, 0.4215], ["H", "1a", 0.2839, 0.8682, 0.0216], ["H", "1a", 0.3015, 0.4482, 0.9864], ["H", "1a", 0.3485, 0.6293, 0.691], ["H", "1a", 0.456, 0.4303, 0.3034], ["H", "1a", 0.4729, 0.8797, 0.5142], ["H", "1a", 0.5244, 0.1134, 0.2734], ["H", "1a", 0.5531, 0.3912, 0.7466], ["H", "1a", 0.5933, 0.2511, 0.1137], ["H", "1a", 0.8213, 0.1818, 0.8455], ["H", "1a", 0.8931, 0.4108, 0.6348], ["H", "1a", 0.8553, 0.871, 0.9172], ["H", "1a", 1.0203, 0.6657, 0.4626], ["O", "1a", 0.1044, 0.1528, 0.774], ["O", "1a", 0.3822, 0.0315, 0.7458], ["O", "1a", 0.6697, 0.7305, 0.1211], ["O", "1a", 0.8286, 0.9309, 0.389], ["N", "1a", 0.9734, 0.0224, 0.1731], ["Br", "1a", 0.0057, 0.5208, 0.102]], "relaxed_in": "r²SCAN+rVV10", "starting_structure": "a measured one from the Crystallography Open Database"}, "ground_state": {"method": "r²SCAN+rVV10", "program": "dft", "energy_above_hull_meV_per_atom": 239, "magnetic_order": "none"}, "notes_on_the_results": {"notes": ["Every transition is moved up by 1.02 eV, which makes the least direct gap 5.62 eV, as in HSE06. That is also its band gap, to within 0.02 eV.", "The transition across r²SCAN+rVV10's least direct gap, at the zone-boundary point k = (−0.5, 0.5, 0.5), is weak: its Kane energy 2|p|²/m is 0.27 eV, as a mean over polarisations. The first transition at that point whose mean Kane energy is 1 eV or more lies 0.60 eV higher.", "The polarisations' onsets lie close together: their spread, from where one reaches 1 per μm to where all do, is 0.07 eV.", "Up to 13 eV, the mean ε₂, smoothed by 0.1 eV, has peaks of 3.7 at 6.3 eV, 2.1 at 7.0 eV, 2.0 at 8.6 eV and 2.4 at 10.7 eV."]}, "run_times": {"this_property": ["HSE06 single point with band energies (35 atoms, 18 k-points, bands at 7 k-points): 30 s on 16 vCPUs (Intel Xeon).", "r²SCAN+rVV10 single point with independent-particle optics (35 atoms, 60 k-points, 137 bands, k·p interpolation between the k-points): 65 s on 16 vCPUs (Intel Xeon).", "r²SCAN+rVV10 single point with independent-particle optics (35 atoms, 60 k-points, 1 k-point for the optics, 56 empty bands): 21 s on 16 vCPUs (AMD EPYC).", "Together these used 31 vCPU-minutes."]}}